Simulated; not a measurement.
{"formula": "PbInF4", "space_group": "P-1", "property": "effective masses", "method": {"name": "r²SCAN without spin–orbit coupling or phonons, as the bare bands' conductivity masses, averaged over each edge's carriers at 300 K", "program": "The DFT code and BoltzTraP2 26.3.1"}, "notes": ["A carrier's mass is the harmonic mean over directions.", "The distance to the next band is the least at one k-point, among the states within 0.1 eV of the edge.", "Spin–orbit coupling on its heavy atoms can change the masses markedly.", "Coordinates of k are in the reciprocal axes of the conventional cell.", "The remaining notes are on the crystal's structure and ground state.", "Without spin–orbit coupling, the gap in r²SCAN of a halide of Tl or Pb is typically about 10% too narrow.", "With spin–orbit coupling a gap in r²SCAN is usually too narrow, so it needn't be nearer the real one than the gap without."], "caution": "Some of these results are doubtful; see the notes after them.", "values": {"electron_mass_mₑ": 0.94, "electron_masses_by_direction_mₑ": {"at 14° from [1−1−1]": 0.72, "at 17° from [110]": 1.0, "at 16° from [101]": 1.2}, "electron_density_of_states_mass_mₑ": 1.4, "effective_density_of_conduction_states_at_300_K_per_cm3": 4.3e+19, "conduction_bottom_at": "near k = (−0.5, 0.44, 0.26)", "distance_to_the_next_conduction_band_eV": 0.59, "hole_mass_mₑ": 6.7, "hole_masses_by_direction_mₑ": {"at 12° from b": 3.3, "at 11° from [111]": 8.6, "at 13° from [10−1]": 36}, "hole_density_of_states_mass_mₑ": 9.5, "effective_density_of_valence_states_at_300_K_per_cm3": 7.4e+20, "valence_top_at": "zone-boundary point k = (0.5, 0.5, −0.5)", "distance_to_the_next_valence_band_eV": 1.66}, "structure": {"cell": {"a": 5.661, "b": 5.748, "c": 7.29, "alpha": 111.31, "beta": 108.65, "gamma": 94.26}, "sites": [["Pb", "2i", 0.2465, 0.7847, 0.5238], ["In", "1a", 0, 0, 0], ["In", "1e", 0.5, 0.5, 0], ["F", "2i", 0.0382, 0.0998, 0.7567], ["F", "2i", 0.0478, 0.6465, 0.8205], ["F", "2i", 0.3917, 0.1312, 0.163], ["F", "2i", 0.4211, 0.2088, 0.5999]], "relaxed_in": "r²SCAN", "starting_structure": "a calculated one from the Alexandria database"}, "ground_state": {"method": "r²SCAN", "program": "dft", "energy_above_hull_meV_per_atom": 63, "magnetic_order": "none"}, "notes_on_the_results": {"on_the_method": {"known_error": "We have no test on bands as narrow as its holes', whose masses depend strongly on the functional, and whose real carriers often hop as small polarons."}}, "run_times": {"this_property": ["r²SCAN single point with band energies, 5 runs (12 atoms, 48 k-points): from 12 s (bands at 268 k-points) to 18 s (bands at 298 k-points) on 16 vCPUs (Intel Xeon), summing to 75 s.", "r²SCAN single point with band energies (12 atoms, 48 k-points, bands at 1 k-point): 12 s on 4 vCPUs (Intel Xeon).", "BoltzTraP2, band interpolation and Boltzmann transport (12 atoms, 2 bands, 696 irreducible k-points): 11 s on 4 vCPUs (AMD EPYC).", "Together these used 22 vCPU-minutes."]}}